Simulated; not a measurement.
{"formula": "BaO", "space_group": "P6_3/mmc", "property": "point defect", "of": {"defect": "interstitial O"}, "method": {"name": "r²SCAN supercell at one k-point, searched from several starting structures in PBEsol, relaxed in VASP, given its energies by single points in our DFT code, corrected for its size, and set against HSE06's band edges", "program": "VASP 6.6.1 for the supercells' structures, with our DFT code for their energies, our DFT code for the band edges and the permittivity, and pydefect 0.10.1 for the correction", "known_error": "This sort of defect wasn't checked systematically, but donors' levels deeper than 0.1 eV were 0.4 eV from measured ones on average, and anion vacancies' 0.6 eV; formation energies were 0.5 eV off for Schottky and Frenkel pairs, nearly all in halides, and a like calculation of neutral oxygen vacancies was 0.8 eV off. All those tests but the oxygen vacancies' had VASP's energies for the supercells, and not our DFT code's. The cells weren't relaxed again in our DFT code, which would usually change the energies only slightly. A capture's relaxation and emission peak are more sensitive to that."}, "notes": ["Charges from +2 to −2 were calculated, in a supercell of 48 atoms whose images lie 10.1 Å apart. There, at one mean-value k-point, away from Γ, VASP relaxed 16 defect structures with PBEsol, and then, with r²SCAN, the best at each charge that the defect held. A relaxation stops, often at its first step in the second functional, once it is predicted to gain under 4 meV more in the first or 8 meV in the second, and that gain is counted. One that runs out of steps may have up to 50 meV left. The size correction (after Kumagai and Oba) uses a static permittivity of 16 to 38 by axis.", "The remaining notes are on the crystal's structure and ground state.", "A real form can lie above another if it is made at high pressure or temperature. DFT can also misrank two forms, as r²SCAN puts rutile above anatase, and hcp Co above bcc.", "The gap in r²SCAN is typically 20 to 30% too narrow, by our tests."], "structure": {"cell": {"a": 3.787, "c": 6.616}, "sites": [["Ba", "2c", "1/3", "2/3", 0.25], ["O", "2a", 0, 0, 0]], "relaxed_in": "r²SCAN", "starting_structure": "a calculated one from the Materials Project"}, "values": {"host_band_gap_eV": 3.81, "stable_charges": [0, -2], "transition_levels": [{"charges": "0/-2", "above_valence_band_eV": 1.92, "below_conduction_band_eV": 1.89}], "formation_energy_with_fermi_level_at_valence_band_top_eV": {"+2": 1.75, "+1": 1.36, "0": 1.24, "-1": 3.63, "-2": 5.07}, "formation_energy_with_fermi_level_in_mid_gap_eV": 1.24, "growth_for_these_energies": {"favours_the_defect": "most", "chemical_potentials_from_elements_at_0_K_eV": {"O": -1.1}, "in_equilibrium_with": ["O₂ gas at 1000 K and 1 bar"]}, "opposite_growth": {"chemical_potentials_from_elements_at_0_K_eV": {"O": -5.4}, "in_equilibrium_with": ["solid Ba₂O from our own calculations"], "adds_to_formation_energy_eV": 4.3}, "capture_of_a_carrier": {"charge_before": -1, "captures": "electron", "zero_phonon_line_eV": 2.36, "relaxation_energy_eV": 1.44, "mean_phonon_energy_meV": 47, "huang_rhys_factor": 30.6, "classical_barrier_to_nonradiative_capture_eV": 0.15, "emission_peak_if_radiative_eV": 0.92, "emission_width_at_300_K_eV": 0.72}}, "ground_state": {"method": "r²SCAN", "program": "our DFT code", "energy_above_hull_meV_per_atom": 15, "magnetic_order": "none"}, "notes_on_the_results": {"notes": ["Aligned by the mean electrostatic potential, HSE06's valence-band top lies 0.70 eV below r²SCAN's, and its conduction-band bottom 0.34 eV above r²SCAN's, whose gap is 2.77 eV with the supercell's settings. Unless it is said below, a deep level stays put while those edges move, so its depth changes by that edge's shift.", "The formation energies and levels are from single points in our DFT code with r²SCAN, at the same k-point, on the structures that VASP relaxed: the perfect cell's and the defect's at charges of +2, +1, 0, −1 and −2. The elements' energies are our DFT code's too, as the chemical potentials are. The structures, the spins, the orbitals that decide which states count and the relaxation that follows a capture are VASP's. So are r²SCAN's own gap and band edges above.", "The level (0/−2) takes more than one electron at once (negative U), and there the charge −1 lies 0.47 eV higher. No positive state was found to be stable in the gap (though the crossing (+1/0) lies only 0.12 eV inside the valence band).", "At a charge of −2, it has 4 Ba at 2.33 to 2.49 Å and 3 O at 2.84 Å. At a charge of 0, it has 1 O at 1.48 Å, and one O atom has moved 0.7 Å away from it.", "From its element at 0 K, whatever else that would form, it costs 1.10 eV less.", "At a charge of −1 the defect can capture an electron from the conduction-band bottom, which frees 2.36 eV. The atoms then move, by 4.2 amu^½ Å in mass-weighted distance, and give 1.44 eV to phonons, so the emission peaks at 0.92 eV. Of that relaxation, 0.36 eV is the correction for the cell's size, mostly for the ions' polarisation beyond it. The motion and its forces are only those within the cell. By the forces that set off that motion, the phonons' mean energy is 47 meV, and so the Huang–Rhys factor is 31. That makes the band 0.61 eV wide at half its height in the cold, and 0.72 eV at 300 K. The two states' parabolas cross 0.15 eV up, which is the classical barrier to capture without light. Any error in HSE06's gap passes into these energies. This capture is at the level (−1/−2), 1.45 eV above the valence-band top and 2.36 eV below the conduction-band bottom. That isn't among the levels above, since the state at a charge of −1 misses being stable by 0.47 eV where it comes nearest. In that state, with one unpaired electron and 88% of the atoms' spin on two O, it has 1 O at 2.30 Å and 4 Ba at 2.42 to 2.48 Å. Stiff modes rule the phonons' mean energy, so the Huang–Rhys factor is a lower bound. In our tests in GaN, this method's emission peaks were 0.15 to 0.9 eV too low.", "O₂ is taken as no richer than at 1000 K and 1 bar, and all else is at 0 K. With the Fermi level less than 1.27 eV below the conduction-band bottom its energy is below zero, so it would form until it had pushed the Fermi level back.", "At a charge of +2 and +1, where it isn't stable, the last carriers may be the band's own, which only so small a cell holds near the defect. Each charge's spin was chosen in PBEsol, at a k-point that splits degenerate levels, so a higher one may be the true one. Only the nearest neighbours are listed, so longer bonds may be left out. HSE06 often makes so wide a gap too narrow, by a few tenths of an eV or, in the widest, by over 2 eV, so levels may lie further from one edge or both than is given, and one just inside the true gap may be missed. The edges' error also passes into the formation energies of charged states, and of those with a shallow or localised carrier.", "The remaining notes are on the crystal's structure and ground state.", "The crystal lies 15 meV per atom above another structure of this formula, a measured one (COD 9008599) in space group Fm-3m."]}, "run_times": {"this_property": ["Our DFT code, r²SCAN single point, 7 runs: from 4 s (4 atoms, 144 k-points) to 28 s (49 atoms, 1 k-point, spin-polarised, charged cell) on 4 vCPUs (Intel Xeon), summing to 1.8 min.", "Our DFT code, HSE06 single point with band energies (4 atoms, 144 k-points, bands at 1 k-point): 7 s on 16 vCPUs (AMD EPYC).", "Our DFT code, r²SCAN single point with band energies (4 atoms, 320 k-points, bands at 4 k-points): 7 s on 4 vCPUs (Intel Xeon Platinum 8259CL).", "Our DFT code, r²SCAN DFPT Γ-point phonons, permittivity and Born charges with their ground state (4 atoms, 196 k-points, 196-point k-mesh for the density and further k-points of its own for the field's response): 15 s on 4 vCPUs (Intel Xeon 6975P-C).", "pydefect, finite-size charge corrections, 16 runs: 2 to 3 s each on 4 vCPUs (AMD EPYC), summing to 39 s.", "Its runs, timed or not, include those on the perfect crystal, and any on an element, but not those behind its hull of competing phases."]}}